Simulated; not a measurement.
{"formula": "Ag4Cu6F19", "space_group": "I23", "property": "relaxed structure and formation energy", "method": {"name": "r²SCAN", "program": "dft", "known_error": "On oxides and halides in our tests, it missed measured formation enthalpies by 0.07 eV per atom and volumes by 1% on average. Its competing phases and elements may have used any of our builds. Put on one zero, their energies agreed within 0.13 meV per atom in nine of ten, but about one magnetic run in fifty ended in another state."}, "notes": ["A learned potential took the relaxation's first steps, and DFT finished it. No distortion of lower symmetry was looked for, except any that an order of spins or orbitals brings, so the crystal may be unstable against one.", "The hull is built from a list of measured and predicted phases of these elements, in the same method. Most of those were relaxed by a learned potential and then loosely by DFT, which in a few left the potential's cell as it was.", "In our tests the cohesive energies of 22 transition metals missed by 0.4 eV per atom on average, and a compound carries its elements' errors in proportion.", "A label such as F1 counts that element's sites, in the structure's order.", "The formation energy is relative to fcc Ag, fcc Cu and F₂ molecules.", "Our list of phases has no other structure of this formula, so none was compared.", "Its gap is called direct or indirect in the zone of the magnetic cell, which is twice as large as the crystal's primitive cell and folds its bands.", "r²SCAN can choose the wrong magnetic order, or give one to a crystal that really has none."], "caution": "Some of these results are doubtful; see the notes after them.", "structure": {"cell": {"a": 9.133}, "sites": [["Ag", "8c", 0.1464, 0.1464, 0.1464], ["Cu", "12e", 0.1673, 0.5, 0], ["F", "2a", 0, 0, 0], ["F", "12d", 0.3597, 0, 0], ["F", "24f", 0.0042, 0.2948, 0.3267]], "relaxed_in": "r²SCAN", "before_relaxation": {"source": "a calculated one from the Alexandria database", "space_group": "I23", "cell": {"a": 9.295}, "sites": [["Ag", "8c", 0.1472, 0.1472, 0.1472], ["Cu", "12e", 0.1586, 0.5, 0], ["F", "2a", 0, 0, 0], ["F", "12d", 0.353, 0, 0], ["F", "24f", 0.0208, 0.2881, 0.3354]]}}, "values": {"formation_energy_eV_per_atom": -1.598, "energy_above_hull_meV_per_atom": 42, "cohesive_energy_eV_per_atom": 3.38, "band_gap_eV": 0.19, "gap_is_direct": true, "least_direct_gap_eV": 0.19, "density_g_per_cm3": 5.12, "volume_Å3_per_atom": 13.13, "magnetic_order": "antiferromagnetic", "kind_of_order_is_decided_in_this_method": true, "net_moment_μB_per_formula_unit": 0.0, "dimensions_of_bonding": 3, "is_polar": false, "nearest_neighbours_Å": {"Cu–F": 1.88, "Ag–F": 2.32}, "neighbours": {"Ag": "7 F (1 at 2.32, 3 at 2.50 and 3 at 2.71 Å)", "Cu": "6 F (2 at 1.88, 2 at 1.97 and 2 at 1.99 Å) [CuF₆ octahedron, angles 80 to 107°]", "F1": "4 Ag at 2.32 Å", "F2": "2 Cu at 1.99 Å (100° apart) and 2 Ag at 2.71 Å", "F3": "2 Cu at 1.88 and 1.97 Å (125° apart) and 1 Ag at 2.50 Å"}, "shortest_distances_of_other_pairs_Å": {"Cu–Cu": 3.05, "Ag–Cu": 3.5, "Ag–Ag": 3.78}, "lowest_mixture_of_other_formulas": [{"formula": "CuF2", "space_group": "P2_1/c", "share_of_atoms": 0.483, "formation_energy_eV_per_atom": -1.833, "structure_is_from": "the Materials Project"}, {"formula": "Ag3CuF8", "space_group": "R-3m", "share_of_atoms": 0.345, "formation_energy_eV_per_atom": -1.467, "structure_is_by_analogy": true}, {"formula": "Ag3CuF6", "space_group": "P2_1/c", "share_of_atoms": 0.172, "formation_energy_eV_per_atom": -1.444, "structure_is_from": "OQMD"}], "energy_above_that_mixture_meV_per_atom": 42}, "notes_on_the_results": {"notes": ["Through its 7 F, Ag shares edges with 3 Ag and 3 Cu, and corners with 6 Cu. Through its 6 F, Cu shares edges with 2 Ag and 1 Cu, and corners with 4 Ag and 4 Cu (Cu–F–Cu 125°).", "Without a U, the gap in r²SCAN of a compound with moments on an open d shell can be several times too narrow."]}, "run_times": {"relaxation_and_ground_state": ["The learned potential PET-MAD, first guess at the structure, which DFT may not use (29 atoms): 12 s on 4 vCPUs (Intel Xeon).", "r²SCAN single point, 4 runs (29 atoms): from 21 s (4×4×4 k-mesh, light settings) to 39 s (4×4×4 k-mesh, spin-polarised, light settings) on 4 vCPUs (Intel Xeon), summing to 2.2 min.", "r²SCAN single point, 11 runs (spin-polarised, light settings): from 15 s (29 atoms, 4×4×4 k-mesh) to 1.9 min (58 atoms, 32 k-points) on 16 vCPUs, summing to 10 min.", "r²SCAN relaxation, 6 runs (spin-polarised): from 33 s (29 atoms, 256 k-points, 2 steps) to 3.7 min (58 atoms, 128 k-points, 2 steps) on 16 vCPUs (Intel Xeon), summing to 12 min.", "r²SCAN single point with band energies, 2 runs (58 atoms, 128 k-points, spin-polarised): 1.7 min (bands at 13 k-points) and 3.7 min (bands at 32 k-points) on 16 vCPUs (Intel Xeon).", "Together these used 7.5 vCPU-hours."]}}